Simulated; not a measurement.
{"what": "The passage of one Sc atom through monolayer 1H-WSe₂ with O in place of one Se of the upper face.", "series": ["Metals through monolayer 1H-WSe₂ with O in place of one Se of the upper face (the metal changes)", "Sc through openings in monolayer 1H-WSe₂ (the opening changes)", "Sc through sheets with O in place of one chalcogen of the upper face (the sheet changes)"], "method": "Plane-wave PAW DFT in our DFT code, with a smooth cutoff about 540 eV, Gaussian smearing of 0.01 eV, a dipole correction and a search for lower electronic states at each minimum and top. Structures, and every value that names no other method, are from r²SCAN+rVV10 on Γ alone, at its own lattice constant. The values of HSE06+rVV10, rev-vdW-DF2, RPBE are single points at those structures, and not their own minima or saddles. HSE06's rVV10 has our DFT code's own fitted damping. RPBE has no dispersion. Each value under energies includes the change that r²SCAN+rVV10 gave on a Γ-centred 3×3 k-mesh. The periodic cell is neutral, with one guest, and the sheet free-standing, with no substrate, metal film or field. Energies are static, with no zero-point or thermal terms, and with collinear spin and no spin–orbit coupling.", "search": "The learned potential PET-MAD-S 1.6 proposed the structures: it dropped the atom on up to ten spots of each face (or of one, where they're alike) and put it at 16 random places in the sheet, all within 2.5 Å of the defect's middle, and relaxed 14 ways through, of which 3 had their minima relaxed in DFT. The minima and tops given here were then relaxed in r²SCAN+rVV10, with every atom free and the cell fixed, the tops by a climbing elastic band. The atom was also dropped into the widest channel in r²SCAN+rVV10 itself. The path is the lowest over all those hops, which may be joined through copies by symmetry. Hops that looked far lower than the highest weren't climbed. No path was tried on which the atom stays behind in place of one of the sheet's, so a lower route may exist.", "lab_check": "The barriers are unchecked, as we found no measured one for a metal's passage through a known opening. Against related measurements, mostly on supported sheets or bulk crystals, r²SCAN+rVV10 missed two of our marks. Taking a top under the free atom's energy plus 0.3 eV as passable, it gave 4 of 5 reported outcomes (3 of them inferred with DFT's help), but not the only one that was blocked, Au at bilayer silica. For K on graphene it gave a binding 46% (0.46 eV) stronger, and a height just over 7% lower, than those on graphite, against marks of 25% and 7%. It met our marks on 6 bond lengths in graphene's holes (1.2% off on average; 4 are EXAFS fits of N-doped carbon powders) and on adatoms' sites and magnetism (5 of 6 right, but not Co's site).", "known_errors": "The search can miss a lower path or minimum. A second one, with other random starts and twice the effort, moved 5 of 58 random cases' barriers by over 0.1 eV: one down by 0.4 eV (53%), and four up by 8 to 14%. Another learned potential led DFT to a barrier over 0.1 eV lower in 2 of 27 (by 4 to 5%), and to such a deeper minimum in 1 of 28 (by 7% of its binding). Cells about twice as large moved 10 barriers by 0.05 eV on average (1.5% of their mean, but 45% of the smallest), and their binding energies by up to 7%, though the cases that depend most on the k-mesh weren't among them. In 4 cases VASP, on the same structures, differed by up to 0.02 eV in the barrier (at most 8%) and up to 0.13 eV in the binding energy (29% of that one).", "definitions": "A minimum counts if the guest has pulled none of the sheet's atoms from its place and lies within 3.3 Å of the defect's axis, or else only where no other was found. A landing is the lowest such one that an atom dropped from that side relaxed into, which can lie within the sheet, or at which the proposed paths stopped at over 2.2 Å from the middle on that side, if the way from there has the same top. A barrier is the path's top over that landing, so it leaves out the energy to get away again afterwards. The binding energy is the free atom's and the empty sheet's, less that of the deepest minimum that counts, which needn't lie on the path. A height is over the sheet's middle plane, as that lies about the atom. The solid metal is hcp Sc.", "empty_sheet": {"cell": "W27Se53O1", "unstrained_lattice_constant_A": 3.299, "faces_are_alike": false, "widest_straight_channel_radius_to_the_nuclei_A": 1.84, "cell_moment_muB": {"r²SCAN+rVV10": 0.0, "HSE06+rVV10": 0.0, "rev-vdW-DF2": 0.0, "RPBE": 0.0}, "highest_filled_and_lowest_empty_level_from_the_upper_vacuum_eV": {"r²SCAN+rVV10": [-5.39, -3.72], "HSE06+rVV10": [-5.61, -3.57]}, "about": "This is the lowest form that was found from starts near the plain cut. One whose atoms have hopped to other sites could be lower.", "largest_move_as_the_opening_relaxed_A": 0.24}, "free_atom_moment_muB": {"r²SCAN+rVV10": 1.0, "HSE06+rVV10": 1.0, "rev-vdW-DF2": 1.0, "RPBE": 1.0}, "energies": {"barrier_from_above_eV": {"r²SCAN+rVV10": 2.98, "HSE06+rVV10": 2.9, "rev-vdW-DF2": 3.08, "RPBE": 3.13}, "barrier_from_below_eV": {"r²SCAN+rVV10": 1.47, "HSE06+rVV10": 1.12, "rev-vdW-DF2": 1.55, "RPBE": 1.83}, "binding_energy_eV": {"r²SCAN+rVV10": 3.06, "HSE06+rVV10": 2.93, "rev-vdW-DF2": 2.99, "RPBE": 2.19}, "top_over_the_free_atom_eV": {"r²SCAN+rVV10": -0.08, "HSE06+rVV10": -0.03, "rev-vdW-DF2": 0.09, "RPBE": 0.94}, "deepest_minimum_over_the_solid_metal_eV": {"r²SCAN+rVV10": 1.13}, "top_over_the_solid_metal_eV": {"r²SCAN+rVV10": 4.11}, "deepest_minimum_over_an_adatom_on_the_perfect_sheet_eV": {"r²SCAN+rVV10": -1.48, "HSE06+rVV10": -1.75, "rev-vdW-DF2": -1.5, "RPBE": -1.28}, "top_over_an_adatom_on_the_perfect_sheet_eV": {"r²SCAN+rVV10": 1.5, "HSE06+rVV10": 1.15, "rev-vdW-DF2": 1.58, "RPBE": 1.85}}, "agreement": {"barrier_from_above": "The 4 functionals span 0.23 eV (8% of r²SCAN+rVV10's value), and agree on the sign.", "binding_energy": "The 4 functionals span 0.87 eV (28% of r²SCAN+rVV10's value), and agree on the sign.", "top_over_the_free_atom": "The 4 functionals span 1.02 eV, and differ in sign."}, "rates": {"about": "log₁₀ of the passages a second of an atom at the upper landing, by Arrhenius's law with an assumed, and not calculated, attempt frequency of 10¹³ per second. It leaves out getting away on the far side, and the atom's leaving by easier ways.", "at_100_C": {"r²SCAN+rVV10": -27.2, "HSE06+rVV10": -26.2, "rev-vdW-DF2": -28.6, "RPBE": -29.3, "spread_in_decades": 3.1}, "at_400_C": {"r²SCAN+rVV10": -9.3, "HSE06+rVV10": -8.7, "rev-vdW-DF2": -10.1, "RPBE": -10.4, "spread_in_decades": 1.7}}, "landing_from_above": {"height_A": 2.31, "nearest_neighbours_A": {"O": [1.87], "Se": [2.67, 2.68], "W": [2.75, 3.38, 3.39]}, "guest_hirshfeld_moment_muB": 0.41, "guest_bader_charge_e": 1.51, "sheet_bonds_opened": ["O–W from 2.06 to 3.18 Å"], "largest_move_of_a_sheet_atom_A": 0.82, "cell_moment_muB": {"r²SCAN+rVV10": 1.0, "HSE06+rVV10": 1.0, "rev-vdW-DF2": 1.0, "RPBE": 1.0}, "highest_filled_and_lowest_empty_level_from_the_upper_vacuum_eV": {"r²SCAN+rVV10": [-3.74, -3.41], "HSE06+rVV10": [-3.9, -3.29]}}, "landing_from_below": {"height_A": -3.53, "nearest_neighbours_A": {"Se": [2.67, 2.68, 2.68], "W": [3.52]}, "guest_hirshfeld_moment_muB": 1.66, "guest_bader_charge_e": 0.91, "largest_move_of_a_sheet_atom_A": 0.08, "cell_moment_muB": {"r²SCAN+rVV10": 3.0, "HSE06+rVV10": 3.0, "rev-vdW-DF2": 3.0, "RPBE": 3.0}, "highest_filled_and_lowest_empty_level_from_the_upper_vacuum_eV": {"r²SCAN+rVV10": [-4.01, -3.74], "HSE06+rVV10": [-4.13, -3.61]}}, "top_of_the_path": {"height_A": -0.86, "nearest_neighbours_A": {"Se": [2.37, 2.56, 2.63, 2.73], "W": [2.58, 2.94, 3.02]}, "guest_hirshfeld_moment_muB": 0.22, "guest_bader_charge_e": 1.5, "sheet_bonds_opened": ["Se–W from 2.55 to 3.62 Å", "Se–W from 2.53 to 4.93 Å"], "sheet_bonds_made": ["Se–W from 4.05 to 2.68 Å", "Se–W from 4.08 to 2.65 Å"], "largest_move_of_a_sheet_atom_A": 1.51, "cell_moment_muB": {"r²SCAN+rVV10": 1.0, "HSE06+rVV10": 1.0, "rev-vdW-DF2": 1.0, "RPBE": 1.0}, "highest_filled_and_lowest_empty_level_from_the_upper_vacuum_eV": {"r²SCAN+rVV10": [-4.96, -4.25], "HSE06+rVV10": [-5.2, -4.09]}, "energy_of_bending_the_sheet_alone_eV": 6.52}, "path": {"about": "From above to below, in r²SCAN+rVV10, without the finer mesh. Energies count from the landing from above, and the images' include the smearing's entropy.", "steps": [{"minimum_eV": 0.0, "height_A": 2.31, "nearest_neighbours_A": {"O": [1.87], "Se": [2.67, 2.68], "W": [2.75, 3.38, 3.39]}}, {"hop": "climbed", "top_eV": 2.92, "images_height_A": [2.31, 2.19, 2.43, 2.15, 1.08, 0.11, -0.86, -1.34, -1.08], "images_eV": [0.0, 0.06, 0.46, 0.81, 2.08, 2.64, 2.92, 2.35, 2.19], "images_cell_moment_muB": [1.0, 1.0, 1.0, 1.0, 1.0, 1.0, 1.0, 1.0, 1.0]}, {"minimum_eV": 2.19, "height_A": -1.08, "nearest_neighbours_A": {"Se": [2.45, 2.45, 2.6, 2.78], "O": [2.5], "W": [2.59, 2.95, 2.98, 3.39]}}, {"hop": "climbed", "top_eV": 2.59, "images_height_A": [-1.08, -1.3, -1.75, -2.36, -2.73, -3.19, -3.02, -3.53], "images_eV": [2.19, 2.26, 2.59, 2.11, 1.92, 1.8, 1.91, 1.52], "images_cell_moment_muB": [1.0, 1.0, 1.0, 1.0, 1.0, 1.0, 1.0, 3.0], "its_dips_relaxed": [{"minimum_eV": 1.72, "height_A": -2.93, "nearest_neighbours_A": {"Se": [2.44, 2.54, 2.54], "W": [2.97]}}]}, {"minimum_eV": 1.52, "height_A": -3.53, "nearest_neighbours_A": {"Se": [2.67, 2.68, 2.68], "W": [3.52]}}], "crosses_this_far_from_the_axis_A": 2.2, "higher_paths_tops_eV": [3.16, 3.3]}, "structures": {"about": "Cartesian positions in Å, from r²SCAN+rVV10, of the guest and of 24 of the sheet's atoms about its way.", "cell": [[14.846, 8.572, 0.0], [-14.846, 8.572, 0.0], [0.0, 0.0, 17.0]], "empty": ["W 3.28 -1.89 -0.03", "W 1.55 0.89 -0.09", "Se 3.20 0.01 1.63", "Se 3.30 0.01 -1.69", "W -1.55 0.89 -0.09", "O 0.00 0.00 0.94", "Se 0.00 0.00 -1.90", "Se -1.61 2.77 1.63", "Se -1.66 2.85 -1.69", "Se 1.61 2.77 1.63", "Se 1.66 2.85 -1.69", "W -1.63 -4.74 0.01", "Se 0.00 -5.70 1.68", "Se 0.00 -5.72 -1.65", "W -3.28 -1.89 -0.03", "Se -1.59 -2.78 1.63", "Se -1.64 -2.86 -1.69", "W 1.63 -4.74 0.01", "W 0.00 -1.79 -0.09", "Se 1.59 -2.78 1.63", "Se 1.64 -2.86 -1.69", "Se -4.91 -2.84 1.67", "Se -3.20 0.01 1.63", "Se -3.30 0.01 -1.69"], "landing_from_above": ["Sc -0.01 -0.92 2.35", "W 3.28 -1.92 0.00", "W 1.56 1.01 0.05", "Se 3.18 -0.02 1.71", "Se 3.24 0.02 -1.61", "W -1.56 1.01 0.05", "O 0.00 0.69 1.39", "Se 0.00 -0.07 -1.62", "Se -1.65 2.93 1.68", "Se -1.65 2.85 -1.66", "Se 1.65 2.93 1.68", "Se 1.66 2.85 -1.67", "W -1.63 -4.81 -0.07", "Se 0.00 -5.75 1.63", "Se 0.00 -5.76 -1.74", "W -3.28 -1.92 0.00", "Se -1.66 -2.91 1.66", "Se -1.72 -2.92 -1.75", "W 1.63 -4.81 -0.06", "W 0.00 -2.10 -0.13", "Se 1.65 -2.90 1.66", "Se 1.72 -2.91 -1.75", "Se -4.94 -2.87 1.67", "Se -3.18 -0.02 1.71", "Se -3.24 0.02 -1.61"], "landing_from_below": ["Sc 0.00 -2.05 -3.64", "W 3.29 -1.88 -0.02", "W 1.56 0.90 -0.10", "Se 3.20 0.01 1.64", "Se 3.30 0.02 -1.70", "W -1.56 0.90 -0.10", "O 0.00 -0.01 0.90", "Se 0.00 0.04 -1.98", "Se -1.61 2.77 1.63", "Se -1.67 2.85 -1.69", "Se 1.61 2.77 1.63", "Se 1.67 2.85 -1.69", "W -1.63 -4.76 0.00", "Se 0.00 -5.70 1.68", "Se 0.00 -5.73 -1.67", "W -3.29 -1.87 -0.02", "Se -1.58 -2.77 1.61", "Se -1.67 -2.88 -1.71", "W 1.63 -4.76 0.00", "W 0.00 -1.79 -0.13", "Se 1.58 -2.77 1.61", "Se 1.67 -2.88 -1.71", "Se -4.91 -2.83 1.67", "Se -3.20 0.01 1.64", "Se -3.30 0.02 -1.70"], "top_of_the_path": ["Sc -0.59 -2.37 -1.11", "W 3.62 -2.12 0.11", "W 1.54 1.41 -0.05", "Se 3.13 -0.01 1.69", "Se 3.21 -0.03 -1.52", "W -1.57 0.97 -0.12", "O 0.08 0.30 0.98", "Se 0.06 0.16 -1.91", "Se -1.62 2.79 1.63", "Se -1.66 2.92 -1.69", "Se 1.59 3.02 1.79", "Se 1.68 3.12 -1.78", "W -1.78 -4.91 -0.23", "Se -0.11 -5.68 1.56", "Se 0.01 -5.78 -1.77", "W -3.46 -1.93 -0.26", "Se -1.61 -2.83 1.19", "Se -2.37 -3.26 -2.39", "W 1.66 -4.85 -0.03", "W 1.31 -1.05 0.02", "Se 1.70 -2.91 1.67", "Se 1.92 -2.93 -1.68", "Se -4.92 -2.87 1.58", "Se -3.18 -0.10 1.51", "Se -3.31 0.07 -1.78"]}, "run_times": ["relaxation with r²SCAN+rVV10 in our DFT code (3 atoms): 8 s on 8 vCPUs (AMD EPYC).", "starting structures, relaxed by the learned potential PET-MAD-S 1.6 (81 atoms): 41 s on 4 vCPUs (AMD EPYC).", "r²SCAN+rVV10 relaxations in our DFT code, with searches for lower electronic states, 18 runs (81 to 82 atoms): 166 to 2,443 s each on 16 vCPUs (AMD EPYC, AMD EPYC 9755, Intel Xeon).", "a search for resting places and paths, by the learned potential PET-MAD-S 1.6 (82 atoms): 1,821 s on 8 vCPUs (AMD EPYC).", "r²SCAN+rVV10 climbing elastic band in our DFT code, with a search for lower electronic states at its top, 6 runs (82 atoms): 2,288 to 8,864 s each on 16 vCPUs (AMD EPYC, Intel Xeon).", "single points in our DFT code, with searches for lower electronic states, by r²SCAN+rVV10, rev-vdW-DF2, RPBE, 5 runs (1 to 82 atoms): 47 to 1,602 s each on 16 vCPUs (AMD EPYC, Intel Xeon).", "HSE06+rVV10 single point in our DFT code, started from r²SCAN+rVV10's, with searches for lower electronic states, 3 runs (82 atoms): 41 to 59 s each on one H100.", "single points in our DFT code, with searches for lower electronic states, by r²SCAN+rVV10 (81 atoms): 532 s on 16 vCPUs (AMD EPYC).", "HSE06+rVV10 single point in our DFT code, started from r²SCAN+rVV10's, with searches for lower electronic states, 2 runs (1 to 81 atoms): 16 to 51 s each on one H200.", "r²SCAN+rVV10 relaxation of the solid metal in our DFT code (2 atoms): 23 s on 8 vCPUs (AMD EPYC)."]}